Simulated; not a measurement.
{"step": "CH2N* → HCN* + H*", "face": "δ-Ni₂Si(100)", "about": "Part of a network of reactions for the thermal atomic layer deposition of Ni2Si on itself. The slab was cut from the crystal at rev-vdW-DF2's lattice (a = 5.016, b = 3.715, c = 7.040 Å), and is 6.9 Å thick, with its lowest 44% of atoms held and Ni outermost. In rev-vdW-DF2 it had the lowest surface energy, by only 1 to 3%, of 57 endings of 9 low-index faces that aren't polar, each in its smallest cell, at chemical potentials midway between those of the film's equilibria with its two neighbouring solids. In rev-vdW-DF2's tests of this slab with Cl, CO and an adatom, a finer k-mesh than the energies' moved an energy of adsorption by up to 0.007 eV (0.5%), a wider cell (where the site was the same) by 0.009 eV (0.7%), and more held layers by 0.07 eV (5.0%), where the percentages are of those energies' mean size. The film is taken to be this form of the crystal, though it may grow in another, or be amorphous.", "method": "Plane-wave PAW DFT in our DFT code. rev-vdW-DF2 made the structures and vibrations, from starts that learned potentials proposed, and r²SCAN+rVV10, optB88-vdW and RPBE are single points on those structures. optB88-vdW is close kin to rev-vdW-DF2, so their agreement shows little, and RPBE has no dispersion, so it binds large fragments too weakly. A star marks what is adsorbed. Each fragment is alone in its cell on a clean face, where a film that grows is crowded and rough. Energies are electronic, with no zero-point energy unless they say so. The slab is Ni48Si24, with its lowest 32 atoms held, in a cell of 1.05 nm² by 22.5 Å, with a dipole correction. Its k-mesh is 2×2 shifted for structures and 3×3 for energies, which are extrapolated from a Gaussian smearing of 0.2 eV. Each energy had a search for lower electronic states. rev-vdW-DF2's also tested for a magnet, and the other methods have spin only where it found one. Wavenumbers are with the slab held still, so by the reduced mass the stretch of a bond to one of its atoms is too low, by up to about half where that atom is much the lighter. Reactants and products are each at their lowest found, and apart, from runs that aren't among those timed here. Atoms count as bonded within 1.22 times the sum of their covalent radii plus 0.1 Å, and hollows of different stacking aren't told apart.", "search": "The learned potential PET-MAD began 18 scans and 40 guesses with the bonds half made, and refined the lowest, which it also tried at 24 other places. Another learned potential climbed from 32 copies of the lowest tops. DFT tried 2 of the lowest paths, and a lower one may exist. Moves between sites and conformers are taken to be faster than the step. One calculator jumped between all these structures, which is the likely cause of any warning on its trajectory's energy.", "known_errors": ["Against 15 barriers of small molecules on Ru, Rh, Ir and NiAl, derived from measurements (three are those of functionals that match molecular beams, one of them RPBE), the mean absolute error was 0.41 eV (46% of the mean size) in rev-vdW-DF2, 0.50 (55%) in r²SCAN+rVV10, 0.35 (39%) in optB88-vdW and 0.16 (18%) in RPBE. On average rev-vdW-DF2 put the 7 from the gas 0.56 eV (77%) too low, the 5 splittings on the surface 0.29 eV (31%) too low and the 3 recombinations 0.28 eV (22%) too high. In rev-vdW-DF2, 29 differences between them of over 0.2 eV (0.87 on average) were 58% off, and 86% had the right sign. So rev-vdW-DF2 missed our pass mark (0.2 eV and 25%, with differences under 50% off and 85% right in sign). RPBE met it. Trends between faces are barely tested. No measured case had a halogen, a precursor or a large ligand, or was on Mo or a silicide.", "A random 162 steps were searched again on PET-MAD alone, about three times as hard and from another seed. In rev-vdW-DF2 its top was over 0.1 eV lower (about 14% of a typical barrier) in 24, and that much higher in 11. Only 10 of the lower ones were converged saddles that lead to the products, and those were at most 0.5 eV lower.", "As a test of the program alone, VASP made r²SCAN+rVV10 single points on the same structures for 1099 steps of smaller fragments without spin. Its barriers differed from our DFT code's by a mean 0.004 eV (0.6% of their mean size), and by at most 0.03."], "outcome": "The top is a saddle that was converged on DFT's forces, with a negative curvature along its mode. DFT relaxations from its two sides gave the structures before and after it. Those could stop at 0.05 eV/Å, so either may be a shelf and no true minimum.", "top_above_the_reactants_eV": {"rev-vdW-DF2": 0.72, "r²SCAN+rVV10": 0.7, "optB88-vdW": 0.84, "RPBE": 0.78, "range": "0.14 eV, 18% of their mean size (0.14 eV without RPBE)"}, "reaction_energy_eV": {"rev-vdW-DF2": 0.24, "r²SCAN+rVV10": 0.18, "optB88-vdW": 0.34, "RPBE": 0.32, "range": "0.16 eV, 59% of their mean size (0.16 eV without RPBE)", "signs": "agree"}, "rates": {"about": "By transition-state theory, at kT/h over the highest in free energy of the top and the two sides, with no tunnelling, diffusion or count of equivalent paths. Where two fragments meet, a constant is per site, and is to be multiplied by both coverages. The adsorbate's atoms vibrate harmonically on a rigid slab, with imaginary modes and those under 50 cm⁻¹ raised to that, which understates the entropy of what is loosely bound.", "°C": [200, 300, 400], "forward": {"rev-vdW-DF2_zero_point_change_to_the_top_eV": -0.18, "rev-vdW-DF2_prefactor_over_the_top_at_300_°C_per_s": "5.2e+12", "log10_rate_constant_per_s": {"rev-vdW-DF2": [6.8, 7.9, 8.7], "r²SCAN+rVV10": [7.0, 8.1, 8.8], "optB88-vdW": [5.6, 6.9, 7.8], "RPBE": [6.2, 7.4, 8.3], "range": [1.4, 1.2, 1.0], "range_without_RPBE": [1.4, 1.2, 1.0]}}, "backward": {"rev-vdW-DF2_zero_point_change_to_the_top_eV": 0.0, "rev-vdW-DF2_prefactor_over_the_top_at_300_°C_per_s": "5.2e+12", "log10_rate_constant_per_s": {"rev-vdW-DF2": [7.5, 8.4, 9.1], "r²SCAN+rVV10": [7.1, 8.1, 8.8], "optB88-vdW": [7.3, 8.3, 9.0], "RPBE": [7.8, 8.7, 9.3], "range": [0.7, 0.6, 0.5], "range_without_RPBE": [0.4, 0.3, 0.3]}}}, "in_rev-vdW-DF2": {"apart": {"CH2N*": "N to 1 Ni and 1 Si", "HCN*": "C to 1 Ni; N to 1 Ni", "H*": "H to 2 Ni"}, "along_the_path": {"before": {"eV_against_the_top_on_the_structures_mesh": -0.06, "parting_C1–H2_Å": 1.2, "bonded": "C to 1 Ni; H to 1 Ni; N to 1 Ni"}, "top": {"eV_against_the_top_on_the_structures_mesh": 0.0, "parting_C1–H2_Å": 1.42, "bonded": "C to 1 Ni; H to 1 Ni; N to 1 Ni"}, "after": {"eV_against_the_top_on_the_structures_mesh": -0.46, "parting_C1–H2_Å": 2.44, "bonded": "C to 1 Ni; H to 2 Ni; N to 1 Ni"}}, "at_the_top": {"bonds_to_the_slab_Å": {"C1–Ni(s)": [2.05], "H2–Ni(s)": [1.59], "N4–Ni(s)": [1.8]}, "own_bonds_Å": {"C1–H3": 1.1, "C1–N4": 1.25}, "bader_charge_e": -0.44, "bader_charges_e": {"C1": 0.58, "H2": -0.04, "H3": 0.1, "N4": -1.08}, "work_function_eV": {"clean": 4.95, "with_it": 4.78}, "d_band_centre_of_the_bonded_atoms_when_clean_eV": -1.33, "largest_move_of_a_slab_atom_Å": 0.48, "wavenumbers_cm-1": "680i 109 247 303 370 446 714 791 1105 1511 1617 2989", "structure_Å": "C1 0.00 0.00 1.77; H2 1.21 0.30 1.09; H3 0.24 -0.42 2.75; N4 -1.01 0.69 1.51; Ni(s) 0.79 -0.85 0.07; Ni(s) -1.76 1.49 0.08"}}, "run_times": ["a search for a fragment's poses with the learned potential PET-MAD (76 atoms): 241 s on 16 vCPUs (Intel Xeon).", "a search for a step's saddles with the learned potential PET-MAD (76 atoms): 837 s on 16 vCPUs (AMD EPYC).", "rev-vdW-DF2 search for a saddle and its ends in our DFT code, with the learned potential PET-MAD choosing the steps (76 atoms): 852 s on 16 vCPUs (Intel Xeon).", "rev-vdW-DF2 relaxation of a slab in our DFT code (72 atoms): 23 s on 16 vCPUs (AMD EPYC).", "rev-vdW-DF2 single point on a slab in our DFT code, with a search for lower electronic states, 3 runs (72 to 76 atoms): 21 to 372 s each on 16 vCPUs (AMD EPYC, Intel Xeon).", "r²SCAN+rVV10 single point on a slab in our DFT code, with a search for lower electronic states, 2 runs (72 to 76 atoms): 89 to 137 s each on 16 vCPUs (AMD EPYC).", "optB88-vdW single point on a slab in our DFT code, with a search for lower electronic states, 2 runs (72 to 76 atoms): 32 to 81 s each on 16 vCPUs (AMD EPYC, Intel Xeon).", "RPBE single point on a slab in our DFT code, with a search for lower electronic states, 2 runs (72 to 76 atoms): 26 to 41 s each on 16 vCPUs (AMD EPYC).", "searches for saddles and their ends with a learned potential, and not DFT (76 atoms): 6 s on one shared H100.", "rev-vdW-DF2 force constants of an adsorbate by finite differences in our DFT code (76 atoms): 296 s on 16 vCPUs (AMD EPYC)."]}